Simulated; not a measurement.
{"series": "on amorphous SiO₂ with 4.1 OH per nm²: first a precursor of Si binds at O–H and loses Cl as HCl; then the grafted group loses Cl as HCl to another O–H; and in this step H₂O replaces the grafted group's Cl with OH, releasing HCl", "what_changes": "the rest of the precursor", "about": "These values are gathered from the members' own records, and the series may have further members that aren't given here. A pair of members is compared in the methods that have both. The methods disagree on it if two put it in opposite orders, each by more than any stated margin, and it's otherwise too close to tell if one is within that margin. Signs are counted likewise. A percentage is null where the mean size is within the margin. Agreement between methods doesn't show that they're right.", "quantities": [{"quantity": "the barrier from the lowest earlier minimum on the surface to the saddle, in eV", "methods_and_checks": ["Plane-wave PAW DFT on slabs in VASP 6.6.1, with no zero-point terms. A learned potential proposed the structures, r²SCAN+rVV10 converged them, and any other method is a single point on those. This sort of step missed our check against measurements. Against 4 measured apparent activation energies, of silanes with silica's OH and of water with Al–CH₃, with zero-point terms added, r²SCAN+rVV10 was off by 0.27 eV on average (31% of their mean size), and too low in 2. On the same structures the error was 0.26 eV (30%) in HSE06-D3(BJ), 0.28 eV (33%) in rev-vdW-DF2, 0.48 eV (56%) in RPBE. Of 5 differences over 0.3 eV between those cases, r²SCAN+rVV10 had the right sign in 3, and was off by 0.45 eV (55%) on average. One reference was measured in supercritical CO₂, and one is our slope through two measured rates. No barrier of a metal precursor, or on a nitride, was checked. As a rough test of energies, one molecule's ligand exchanges in r²SCAN+rVV10 released this share of a whole cycle's measured heat, which includes the film's condensation: 72% for Al₂O₃. These checks, and any counts of repeated searches, are from calculations in our DFT code, another code. On our DFT code's structures for 81 cases, VASP's barriers and energies differed from that code's by a mean 0.016 eV in r²SCAN+rVV10 (1.4% of their mean size), by 0.009 eV or less in HSE06-D3(BJ) and RPBE (under 1%), and by 0.031 eV in rev-vdW-DF2 (3%). In the 38 quickest of 64 cases that were repeated whole, r²SCAN+rVV10's values differed by a median 0.013 eV (1%). But three of those searches ended with another path or site, and had values up to fourfold, or 1.5 eV, apart. RPBE has no dispersion term, so can put a state that dispersion binds, as it does a large adsorbed molecule, far too high. The methods' agreement is therefore also counted without it. A value “on a cluster” is a hybrid's on the slab, corrected to the named method on a cluster that is cut from it, and so isn't independent of that hybrid's."], "members": [{"member": "SiHCl₃", "note": "Its own record lists a doubt. Its first exchange was kept to paired silanols, and so may be at another site than that exchange's own record has. It lies at whichever site of one amorphous patch its own search chose, so a difference from another member can be that of their sites. Its saddle is very loose, or another motion's.", "r²SCAN+rVV10": 0.79, "CCSD(T) on a cluster": 0.91, "HSE06-D3(BJ)": 0.84, "rev-vdW-DF2": 0.8, "RPBE": 1.05, "ωB97M-V on a cluster": 0.82}, {"member": "Si₂Cl₆", "note": "Its own record lists a doubt. Its first exchange was kept to paired silanols, and so may be at another site than that exchange's own record has. It lies at whichever site of one amorphous patch its own search chose, so a difference from another member can be that of their sites.", "r²SCAN+rVV10": 0.71, "CCSD(T) on a cluster": 0.91, "HSE06-D3(BJ)": 0.83, "rev-vdW-DF2": 0.72, "RPBE": 0.93, "ωB97M-V on a cluster": 0.81}], "agreement": {"margin": 0.03, "all methods but CCSD(T) on a cluster and RPBE and ωB97M-V on a cluster": {"on_each_member's_sign": {"agree": 2, "disagree": 0}, "on_each_pair's_order": {"agree": 0, "disagree": 0, "too_close_to_tell": 1}}, "all methods": {"on_each_member's_sign": {"agree": 2, "disagree": 0}, "on_each_pair's_order": {"agree": 0, "disagree": 0, "too_close_to_tell": 1}}, "HSE06-D3(BJ) against r²SCAN+rVV10": {"on_each_member's_sign": {"agree": 2, "disagree": 0}, "on_each_pair's_order": {"agree": 0, "disagree": 0, "too_close_to_tell": 1}, "mean_difference": 0.085, "mean_absolute_difference_as_percent_of_the_mean_size": 11.3, "mean_absolute_difference_in_changes_between_members_as_percent_of_their_mean_size": 87.5}, "rev-vdW-DF2 against r²SCAN+rVV10": {"on_each_member's_sign": {"agree": 2, "disagree": 0}, "on_each_pair's_order": {"agree": 1, "disagree": 0}, "mean_difference": 0.01, "mean_absolute_difference_as_percent_of_the_mean_size": 1.3, "mean_absolute_difference_in_changes_between_members_as_percent_of_their_mean_size": 0.0}, "CCSD(T) on a cluster against r²SCAN+rVV10": {"on_each_member's_sign": {"agree": 2, "disagree": 0}, "on_each_pair's_order": {"agree": 0, "disagree": 0, "too_close_to_tell": 1}, "mean_difference": 0.16, "mean_absolute_difference_as_percent_of_the_mean_size": 21.3, "mean_absolute_difference_in_changes_between_members_as_percent_of_their_mean_size": 100.0}, "RPBE against r²SCAN+rVV10": {"on_each_member's_sign": {"agree": 2, "disagree": 0}, "on_each_pair's_order": {"agree": 1, "disagree": 0}, "mean_difference": 0.24, "mean_absolute_difference_as_percent_of_the_mean_size": 32.0, "mean_absolute_difference_in_changes_between_members_as_percent_of_their_mean_size": 50.0}, "ωB97M-V on a cluster against r²SCAN+rVV10": {"on_each_member's_sign": {"agree": 2, "disagree": 0}, "on_each_pair's_order": {"agree": 0, "disagree": 0, "too_close_to_tell": 1}, "mean_difference": 0.065, "mean_absolute_difference_as_percent_of_the_mean_size": 8.7, "mean_absolute_difference_in_changes_between_members_as_percent_of_their_mean_size": 87.5}}}, {"quantity": "the largest rise on the whole way from the reactants to the products, any desorption included, in eV", "methods_and_checks": ["Plane-wave PAW DFT on slabs in VASP 6.6.1, with no zero-point terms. A learned potential proposed the structures, r²SCAN+rVV10 converged them, and any other method is a single point on those. This sort of step missed our check against measurements. Against 4 measured apparent activation energies, of silanes with silica's OH and of water with Al–CH₃, with zero-point terms added, r²SCAN+rVV10 was off by 0.27 eV on average (31% of their mean size), and too low in 2. On the same structures the error was 0.26 eV (30%) in HSE06-D3(BJ), 0.28 eV (33%) in rev-vdW-DF2, 0.48 eV (56%) in RPBE. Of 5 differences over 0.3 eV between those cases, r²SCAN+rVV10 had the right sign in 3, and was off by 0.45 eV (55%) on average. One reference was measured in supercritical CO₂, and one is our slope through two measured rates. No barrier of a metal precursor, or on a nitride, was checked. As a rough test of energies, one molecule's ligand exchanges in r²SCAN+rVV10 released this share of a whole cycle's measured heat, which includes the film's condensation: 72% for Al₂O₃. These checks, and any counts of repeated searches, are from calculations in our DFT code, another code. On our DFT code's structures for 81 cases, VASP's barriers and energies differed from that code's by a mean 0.016 eV in r²SCAN+rVV10 (1.4% of their mean size), by 0.009 eV or less in HSE06-D3(BJ) and RPBE (under 1%), and by 0.031 eV in rev-vdW-DF2 (3%). In the 38 quickest of 64 cases that were repeated whole, r²SCAN+rVV10's values differed by a median 0.013 eV (1%). But three of those searches ended with another path or site, and had values up to fourfold, or 1.5 eV, apart. RPBE has no dispersion term, so can put a state that dispersion binds, as it does a large adsorbed molecule, far too high. The methods' agreement is therefore also counted without it. A value “on a cluster” is a hybrid's on the slab, corrected to the named method on a cluster that is cut from it, and so isn't independent of that hybrid's."], "members": [{"member": "SiHCl₃", "note": "Its own record lists a doubt. Its first exchange was kept to paired silanols, and so may be at another site than that exchange's own record has. It lies at whichever site of one amorphous patch its own search chose, so a difference from another member can be that of their sites. Its saddle is very loose, or another motion's.", "r²SCAN+rVV10": 0.79, "CCSD(T) on a cluster": 0.91, "HSE06-D3(BJ)": 0.84, "rev-vdW-DF2": 0.8, "RPBE": 1.05, "ωB97M-V on a cluster": 0.82}, {"member": "Si₂Cl₆", "note": "Its own record lists a doubt. Its first exchange was kept to paired silanols, and so may be at another site than that exchange's own record has. It lies at whichever site of one amorphous patch its own search chose, so a difference from another member can be that of their sites.", "r²SCAN+rVV10": 0.71, "CCSD(T) on a cluster": 0.91, "HSE06-D3(BJ)": 0.83, "rev-vdW-DF2": 0.72, "RPBE": 0.93, "ωB97M-V on a cluster": 0.81}], "agreement": {"margin": 0.03, "all methods but CCSD(T) on a cluster and RPBE and ωB97M-V on a cluster": {"on_each_member's_sign": {"agree": 2, "disagree": 0}, "on_each_pair's_order": {"agree": 0, "disagree": 0, "too_close_to_tell": 1}}, "all methods": {"on_each_member's_sign": {"agree": 2, "disagree": 0}, "on_each_pair's_order": {"agree": 0, "disagree": 0, "too_close_to_tell": 1}}, "HSE06-D3(BJ) against r²SCAN+rVV10": {"on_each_member's_sign": {"agree": 2, "disagree": 0}, "on_each_pair's_order": {"agree": 0, "disagree": 0, "too_close_to_tell": 1}, "mean_difference": 0.085, "mean_absolute_difference_as_percent_of_the_mean_size": 11.3, "mean_absolute_difference_in_changes_between_members_as_percent_of_their_mean_size": 87.5}, "rev-vdW-DF2 against r²SCAN+rVV10": {"on_each_member's_sign": {"agree": 2, "disagree": 0}, "on_each_pair's_order": {"agree": 1, "disagree": 0}, "mean_difference": 0.01, "mean_absolute_difference_as_percent_of_the_mean_size": 1.3, "mean_absolute_difference_in_changes_between_members_as_percent_of_their_mean_size": 0.0}, "CCSD(T) on a cluster against r²SCAN+rVV10": {"on_each_member's_sign": {"agree": 2, "disagree": 0}, "on_each_pair's_order": {"agree": 0, "disagree": 0, "too_close_to_tell": 1}, "mean_difference": 0.16, "mean_absolute_difference_as_percent_of_the_mean_size": 21.3, "mean_absolute_difference_in_changes_between_members_as_percent_of_their_mean_size": 100.0}, "RPBE against r²SCAN+rVV10": {"on_each_member's_sign": {"agree": 2, "disagree": 0}, "on_each_pair's_order": {"agree": 1, "disagree": 0}, "mean_difference": 0.24, "mean_absolute_difference_as_percent_of_the_mean_size": 32.0, "mean_absolute_difference_in_changes_between_members_as_percent_of_their_mean_size": 50.0}, "ωB97M-V on a cluster against r²SCAN+rVV10": {"on_each_member's_sign": {"agree": 2, "disagree": 0}, "on_each_pair's_order": {"agree": 0, "disagree": 0, "too_close_to_tell": 1}, "mean_difference": 0.065, "mean_absolute_difference_as_percent_of_the_mean_size": 8.7, "mean_absolute_difference_in_changes_between_members_as_percent_of_their_mean_size": 87.5}}}, {"quantity": "the saddle's energy from the gas, in eV", "methods_and_checks": ["Plane-wave PAW DFT on slabs in VASP 6.6.1, with no zero-point terms. A learned potential proposed the structures, r²SCAN+rVV10 converged them, and any other method is a single point on those. This sort of step missed our check against measurements. Against 4 measured apparent activation energies, of silanes with silica's OH and of water with Al–CH₃, with zero-point terms added, r²SCAN+rVV10 was off by 0.27 eV on average (31% of their mean size), and too low in 2. On the same structures the error was 0.26 eV (30%) in HSE06-D3(BJ), 0.28 eV (33%) in rev-vdW-DF2, 0.48 eV (56%) in RPBE. Of 5 differences over 0.3 eV between those cases, r²SCAN+rVV10 had the right sign in 3, and was off by 0.45 eV (55%) on average. One reference was measured in supercritical CO₂, and one is our slope through two measured rates. No barrier of a metal precursor, or on a nitride, was checked. As a rough test of energies, one molecule's ligand exchanges in r²SCAN+rVV10 released this share of a whole cycle's measured heat, which includes the film's condensation: 72% for Al₂O₃. These checks, and any counts of repeated searches, are from calculations in our DFT code, another code. On our DFT code's structures for 81 cases, VASP's barriers and energies differed from that code's by a mean 0.016 eV in r²SCAN+rVV10 (1.4% of their mean size), by 0.009 eV or less in HSE06-D3(BJ) and RPBE (under 1%), and by 0.031 eV in rev-vdW-DF2 (3%). In the 38 quickest of 64 cases that were repeated whole, r²SCAN+rVV10's values differed by a median 0.013 eV (1%). But three of those searches ended with another path or site, and had values up to fourfold, or 1.5 eV, apart. RPBE has no dispersion term, so can put a state that dispersion binds, as it does a large adsorbed molecule, far too high. The methods' agreement is therefore also counted without it. A value “on a cluster” is a hybrid's on the slab, corrected to the named method on a cluster that is cut from it, and so isn't independent of that hybrid's."], "members": [{"member": "SiHCl₃", "note": "Its own record lists a doubt. Its first exchange was kept to paired silanols, and so may be at another site than that exchange's own record has. It lies at whichever site of one amorphous patch its own search chose, so a difference from another member can be that of their sites. Its saddle is very loose, or another motion's.", "r²SCAN+rVV10": 0.2, "CCSD(T) on a cluster": 0.37, "HSE06-D3(BJ)": 0.29, "rev-vdW-DF2": 0.25, "RPBE": 0.76, "ωB97M-V on a cluster": 0.27}, {"member": "Si₂Cl₆", "note": "Its own record lists a doubt. Its first exchange was kept to paired silanols, and so may be at another site than that exchange's own record has. It lies at whichever site of one amorphous patch its own search chose, so a difference from another member can be that of their sites.", "r²SCAN+rVV10": 0.14, "CCSD(T) on a cluster": 0.42, "HSE06-D3(BJ)": 0.31, "rev-vdW-DF2": 0.21, "RPBE": 0.71, "ωB97M-V on a cluster": 0.3}], "agreement": {"margin": 0.03, "all methods but CCSD(T) on a cluster and RPBE and ωB97M-V on a cluster": {"on_each_member's_sign": {"agree": 2, "disagree": 0}, "on_each_pair's_order": {"agree": 0, "disagree": 0, "too_close_to_tell": 1}}, "all methods": {"on_each_member's_sign": {"agree": 2, "disagree": 0}, "on_each_pair's_order": {"agree": 0, "disagree": 1}}, "HSE06-D3(BJ) against r²SCAN+rVV10": {"on_each_member's_sign": {"agree": 2, "disagree": 0}, "on_each_pair's_order": {"agree": 0, "disagree": 0, "too_close_to_tell": 1}, "mean_difference": 0.13, "mean_absolute_difference_as_percent_of_the_mean_size": 76.5, "mean_absolute_difference_in_changes_between_members_as_percent_of_their_mean_size": 133.3}, "rev-vdW-DF2 against r²SCAN+rVV10": {"on_each_member's_sign": {"agree": 2, "disagree": 0}, "on_each_pair's_order": {"agree": 1, "disagree": 0}, "mean_difference": 0.06, "mean_absolute_difference_as_percent_of_the_mean_size": 35.3, "mean_absolute_difference_in_changes_between_members_as_percent_of_their_mean_size": 33.3}, "CCSD(T) on a cluster against r²SCAN+rVV10": {"on_each_member's_sign": {"agree": 2, "disagree": 0}, "on_each_pair's_order": {"agree": 0, "disagree": 1}, "mean_difference": 0.225, "mean_absolute_difference_as_percent_of_the_mean_size": 132.4, "mean_absolute_difference_in_changes_between_members_as_percent_of_their_mean_size": 183.3}, "RPBE against r²SCAN+rVV10": {"on_each_member's_sign": {"agree": 2, "disagree": 0}, "on_each_pair's_order": {"agree": 1, "disagree": 0}, "mean_difference": 0.565, "mean_absolute_difference_as_percent_of_the_mean_size": 332.4, "mean_absolute_difference_in_changes_between_members_as_percent_of_their_mean_size": 16.7}, "ωB97M-V on a cluster against r²SCAN+rVV10": {"on_each_member's_sign": {"agree": 2, "disagree": 0}, "on_each_pair's_order": {"agree": 0, "disagree": 0, "too_close_to_tell": 1}, "mean_difference": 0.115, "mean_absolute_difference_as_percent_of_the_mean_size": 67.6, "mean_absolute_difference_in_changes_between_members_as_percent_of_their_mean_size": 150.0}}}, {"quantity": "the adsorption energy, in eV", "methods_and_checks": ["Plane-wave PAW DFT on slabs in VASP 6.6.1, with no zero-point terms. A learned potential proposed the structures, r²SCAN+rVV10 converged them, and any other method is a single point on those. This sort of step missed our check against measurements. Against 4 measured apparent activation energies, of silanes with silica's OH and of water with Al–CH₃, with zero-point terms added, r²SCAN+rVV10 was off by 0.27 eV on average (31% of their mean size), and too low in 2. On the same structures the error was 0.26 eV (30%) in HSE06-D3(BJ), 0.28 eV (33%) in rev-vdW-DF2, 0.48 eV (56%) in RPBE. Of 5 differences over 0.3 eV between those cases, r²SCAN+rVV10 had the right sign in 3, and was off by 0.45 eV (55%) on average. One reference was measured in supercritical CO₂, and one is our slope through two measured rates. No barrier of a metal precursor, or on a nitride, was checked. As a rough test of energies, one molecule's ligand exchanges in r²SCAN+rVV10 released this share of a whole cycle's measured heat, which includes the film's condensation: 72% for Al₂O₃. These checks, and any counts of repeated searches, are from calculations in our DFT code, another code. On our DFT code's structures for 81 cases, VASP's barriers and energies differed from that code's by a mean 0.016 eV in r²SCAN+rVV10 (1.4% of their mean size), by 0.009 eV or less in HSE06-D3(BJ) and RPBE (under 1%), and by 0.031 eV in rev-vdW-DF2 (3%). In the 38 quickest of 64 cases that were repeated whole, r²SCAN+rVV10's values differed by a median 0.013 eV (1%). But three of those searches ended with another path or site, and had values up to fourfold, or 1.5 eV, apart. RPBE has no dispersion term, so can put a state that dispersion binds, as it does a large adsorbed molecule, far too high. The methods' agreement is therefore also counted without it. A value “on a cluster” is a hybrid's on the slab, corrected to the named method on a cluster that is cut from it, and so isn't independent of that hybrid's."], "members": [{"member": "SiHCl₃", "note": "Its own record lists a doubt. Its first exchange was kept to paired silanols, and so may be at another site than that exchange's own record has. It lies at whichever site of one amorphous patch its own search chose, so a difference from another member can be that of their sites.", "r²SCAN+rVV10": -0.59, "CCSD(T) on a cluster": -0.54, "HSE06-D3(BJ)": -0.55, "rev-vdW-DF2": -0.55, "RPBE": -0.29, "ωB97M-V on a cluster": -0.54}, {"member": "Si₂Cl₆", "note": "Its own record lists a doubt. Its first exchange was kept to paired silanols, and so may be at another site than that exchange's own record has. It lies at whichever site of one amorphous patch its own search chose, so a difference from another member can be that of their sites.", "r²SCAN+rVV10": -0.57, "CCSD(T) on a cluster": -0.5, "HSE06-D3(BJ)": -0.52, "rev-vdW-DF2": -0.51, "RPBE": -0.22, "ωB97M-V on a cluster": -0.51}], "agreement": {"margin": 0.03, "all methods but CCSD(T) on a cluster and RPBE and ωB97M-V on a cluster": {"on_each_member's_sign": {"agree": 2, "disagree": 0}, "on_each_pair's_order": {"agree": 0, "disagree": 0, "too_close_to_tell": 1}}, "all methods": {"on_each_member's_sign": {"agree": 2, "disagree": 0}, "on_each_pair's_order": {"agree": 0, "disagree": 0, "too_close_to_tell": 1}}, "HSE06-D3(BJ) against r²SCAN+rVV10": {"on_each_member's_sign": {"agree": 2, "disagree": 0}, "on_each_pair's_order": {"agree": 0, "disagree": 0, "too_close_to_tell": 1}, "mean_difference": 0.045, "mean_absolute_difference_as_percent_of_the_mean_size": 7.8, "mean_absolute_difference_in_changes_between_members_as_percent_of_their_mean_size": null}, "rev-vdW-DF2 against r²SCAN+rVV10": {"on_each_member's_sign": {"agree": 2, "disagree": 0}, "on_each_pair's_order": {"agree": 0, "disagree": 0, "too_close_to_tell": 1}, "mean_difference": 0.05, "mean_absolute_difference_as_percent_of_the_mean_size": 8.6, "mean_absolute_difference_in_changes_between_members_as_percent_of_their_mean_size": null}, "CCSD(T) on a cluster against r²SCAN+rVV10": {"on_each_member's_sign": {"agree": 2, "disagree": 0}, "on_each_pair's_order": {"agree": 0, "disagree": 0, "too_close_to_tell": 1}, "mean_difference": 0.06, "mean_absolute_difference_as_percent_of_the_mean_size": 10.3, "mean_absolute_difference_in_changes_between_members_as_percent_of_their_mean_size": null}, "RPBE against r²SCAN+rVV10": {"on_each_member's_sign": {"agree": 2, "disagree": 0}, "on_each_pair's_order": {"agree": 0, "disagree": 0, "too_close_to_tell": 1}, "mean_difference": 0.325, "mean_absolute_difference_as_percent_of_the_mean_size": 56.0, "mean_absolute_difference_in_changes_between_members_as_percent_of_their_mean_size": null}, "ωB97M-V on a cluster against r²SCAN+rVV10": {"on_each_member's_sign": {"agree": 2, "disagree": 0}, "on_each_pair's_order": {"agree": 0, "disagree": 0, "too_close_to_tell": 1}, "mean_difference": 0.055, "mean_absolute_difference_as_percent_of_the_mean_size": 9.5, "mean_absolute_difference_in_changes_between_members_as_percent_of_their_mean_size": null}}}, {"quantity": "the reaction energy, in eV", "methods_and_checks": ["Plane-wave PAW DFT on slabs in VASP 6.6.1, with no zero-point terms. A learned potential proposed the structures, r²SCAN+rVV10 converged them, and any other method is a single point on those. This sort of step missed our check against measurements. Against 4 measured apparent activation energies, of silanes with silica's OH and of water with Al–CH₃, with zero-point terms added, r²SCAN+rVV10 was off by 0.27 eV on average (31% of their mean size), and too low in 2. On the same structures the error was 0.26 eV (30%) in HSE06-D3(BJ), 0.28 eV (33%) in rev-vdW-DF2, 0.48 eV (56%) in RPBE. Of 5 differences over 0.3 eV between those cases, r²SCAN+rVV10 had the right sign in 3, and was off by 0.45 eV (55%) on average. One reference was measured in supercritical CO₂, and one is our slope through two measured rates. No barrier of a metal precursor, or on a nitride, was checked. As a rough test of energies, one molecule's ligand exchanges in r²SCAN+rVV10 released this share of a whole cycle's measured heat, which includes the film's condensation: 72% for Al₂O₃. These checks, and any counts of repeated searches, are from calculations in our DFT code, another code. On our DFT code's structures for 81 cases, VASP's barriers and energies differed from that code's by a mean 0.016 eV in r²SCAN+rVV10 (1.4% of their mean size), by 0.009 eV or less in HSE06-D3(BJ) and RPBE (under 1%), and by 0.031 eV in rev-vdW-DF2 (3%). In the 38 quickest of 64 cases that were repeated whole, r²SCAN+rVV10's values differed by a median 0.013 eV (1%). But three of those searches ended with another path or site, and had values up to fourfold, or 1.5 eV, apart. RPBE has no dispersion term, so can put a state that dispersion binds, as it does a large adsorbed molecule, far too high. The methods' agreement is therefore also counted without it. A value “on a cluster” is a hybrid's on the slab, corrected to the named method on a cluster that is cut from it, and so isn't independent of that hybrid's."], "members": [{"member": "SiHCl₃", "note": "Its own record lists a doubt. Its first exchange was kept to paired silanols, and so may be at another site than that exchange's own record has. It lies at whichever site of one amorphous patch its own search chose, so a difference from another member can be that of their sites.", "r²SCAN+rVV10": -0.43, "HSE06-D3(BJ)": -0.33, "rev-vdW-DF2": -0.37, "RPBE": -0.26}, {"member": "Si₂Cl₆", "note": "Its own record lists a doubt. Its first exchange was kept to paired silanols, and so may be at another site than that exchange's own record has. It lies at whichever site of one amorphous patch its own search chose, so a difference from another member can be that of their sites.", "r²SCAN+rVV10": -0.14, "CCSD(T) on a cluster": -0.1, "HSE06-D3(BJ)": 0.0, "rev-vdW-DF2": -0.07, "RPBE": -0.24, "ωB97M-V on a cluster": -0.06}], "agreement": {"margin": 0.03, "all methods but RPBE and CCSD(T) on a cluster and ωB97M-V on a cluster": {"on_each_member's_sign": {"agree": 1, "disagree": 0, "too_close_to_tell": 1}, "on_each_pair's_order": {"agree": 1, "disagree": 0}}, "all methods": {"on_each_member's_sign": {"agree": 1, "disagree": 0, "too_close_to_tell": 1}, "on_each_pair's_order": {"agree": 0, "disagree": 0, "too_close_to_tell": 1}}, "HSE06-D3(BJ) against r²SCAN+rVV10": {"on_each_member's_sign": {"agree": 1, "disagree": 0, "too_close_to_tell": 1}, "on_each_pair's_order": {"agree": 1, "disagree": 0}, "mean_difference": 0.12, "mean_absolute_difference_as_percent_of_the_mean_size": 42.1, "mean_absolute_difference_in_changes_between_members_as_percent_of_their_mean_size": 13.8}, "rev-vdW-DF2 against r²SCAN+rVV10": {"on_each_member's_sign": {"agree": 2, "disagree": 0}, "on_each_pair's_order": {"agree": 1, "disagree": 0}, "mean_difference": 0.065, "mean_absolute_difference_as_percent_of_the_mean_size": 22.8, "mean_absolute_difference_in_changes_between_members_as_percent_of_their_mean_size": 3.4}, "RPBE against r²SCAN+rVV10": {"on_each_member's_sign": {"agree": 2, "disagree": 0}, "on_each_pair's_order": {"agree": 0, "disagree": 0, "too_close_to_tell": 1}, "mean_difference": 0.035, "mean_absolute_difference_as_percent_of_the_mean_size": 47.4, "mean_absolute_difference_in_changes_between_members_as_percent_of_their_mean_size": 93.1}}}]}